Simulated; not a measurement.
{"material": "amorphous Al₀.₉Si₀.₁N₁.₀₃ on InAlAs₂", "family": "amorphous insulators on silicon, germanium and other cubic channels", "design": {"channel": "InAlAs2", "host": "Al", "guest": "Si", "share": 0.1, "nitrogen": 1}, "what": "band alignment of amorphous Al₀.₉Si₀.₁N₁.₀₃ and InAlAs₂(001), as the mean of 10 stacks", "method": "A stack is periodic, with two abrupt interfaces on InAlAs₂(001), and has no native oxide, interlayer or hydrogen. No fixed charge is added. Both of the channel's faces end in Al and In. The insulator has just enough extra anions to take the electrons of the faces' cut bonds. The channel is an unstrained, ordered cell of eight atoms, and not a random alloy. The insulator was melted and quenched between the faces by the learned potential PET-MAD, with every mass set to 25 u, under restraints that keep the channel whole, its back bonds free of anions, the anions apart and the film unpolarised. Then r²SCAN relaxed it for up to about eight steps at one k-point, with the channel's inner planes held, and lined up the two sides by the potentials at their atoms. The insulator's edges are medians over 6 cells of the glass alone, which PET-MAD quenched and r²SCAN relaxed. They are from PBE0 with 1/ε∞ of exact exchange, in one snapshot of PET-MAD's zero-point and 300 K vibrations. The channel's edges are HSE06's at r²SCAN's lattice, with the valence edge raised as spin–orbit coupling raises r²SCAN's. The code is our DFT code, but for the channel's lattice and spin–orbit shift and the glass's ε∞, which are VASP's. VASP is version 6.6.1, in our patched build r9 for the channel, and our patched build r10 for the permittivity. Stacks and cells of the glass are tested by their structures, with limits of our own, and those that fail are left out of the means. A stack fails if no chain of bonds leads through its insulator, if it holds a molecule of N₂, or if it partly crystallised. A cell of the glass fails for either of the last two reasons, and also counts as partly crystallised if neighbouring cations' bond-order vectors q₆ overlap by over 0.5 on average. One with a bond between two anions is also run in r²SCAN on 2×2×2 k-points, and fails unless it has a gap of at least 0.5 eV there. Any that fail several tests are counted under only one. The method's own check against measurements was made without these tests. PET-MAD gives forces in two ways, as the gradient of its energy and by a quicker direct prediction, which needn't agree with it. The glass alone was quenched with the gradient. The stacks, and the glasses in the method's own check against measurements, were quenched with the direct forces. On average, the middles of the stacks' films are 91% as dense as the glass. In 1 of the 10 stacks that count, the film has a bond between two anions. The optical permittivity is from r²SCAN in VASP.", "check_against_measurements": {"summary": "This method failed its check, against internal photoemission from one group on 12 channels and photoemission from seven groups on silicon. Between channels, a change in the insulator's conduction edge over the channel's valence edge was 0.68 eV off (root mean square), where 0.5 was allowed and predicting no change gives 0.70. A change of insulator was 0.69 eV off for electrons, against 0.64, and 0.87 for holes, against 0.92. Without silica, both were about twice as far off as predicting no change. Against internal photoemission, the conduction edges of insulators other than silica lay 0.5 eV too low on silicon, on average, and 0.5 eV too high on germanium. Barriers for holes were 0.7 eV too high on average, and Al₂O₃'s and HfO₂'s on silicon 0.9 to 2.3 eV too high. Nine of the alloy channels weren't compared, SiGe among them. The channel's gap, which the barrier for electrons subtracts, is unchecked, as are the density, the permittivity and the bonds.", "properties": {}}, "caveats": ["The potential feels no long-range field, and it sets where the ions near the interface end up, and so the interface's dipole. Melting eight pairs again in r²SCAN moved their mean barriers by up to 0.7 eV, and the standard errors leave that out.", "A stack has a gap if r²SCAN gives it over 0.3 eV at its one k-point. The others are averaged in, and the mean is unsound if they are the majority.", "By our own rule, a cell is partly crystallised if its cations' strongest Bragg peak is over half a perfect crystal's. Glassy ones have 0.15 to 0.4 of it, and some lie between.", "The hybrid's gaps of these glasses can miss those of real films by about 2 eV either way. Silica's is 9.9 eV against a measured 8.9 (Afanas'ev and Stesmans, 2000)."], "percent_of_stacks_with_a_gap": 90.0, "channel_gap_ev": 1.361, "values": {"electron_barrier_ev": 1.183, "hole_barrier_ev": 1.579, "insulator_gap_ev": 4.123, "density_g_cm3": 3.076, "optical_permittivity": 4.421}, "standard_errors_of_sampling": {"electron_barrier_ev": 0.195, "hole_barrier_ev": 0.14, "insulator_gap_ev": 0.16, "density_g_cm3": 0.016, "optical_permittivity": 0.028}, "standard_deviation_between_stacks_ev": 0.405, "with_the_glass_edges_from": {"r2scan": {"electron_barrier_ev": 0.906, "hole_barrier_ev": 0.727}, "hse06": {"electron_barrier_ev": 0.995, "hole_barrier_ev": 1.407}, "dielectric_dependent_pbe0_at_rest": {"electron_barrier_ev": 1.27, "hole_barrier_ev": 1.669}}, "tests_of_the_structures": {"stacks": {"calculated": 10, "passed": 10}, "cells_of_the_glass": {"calculated": 6, "passed": 6}}, "definitions": "The barrier for holes is the channel's valence edge less the insulator's, and that for electrons is the insulator's conduction edge less the channel's. By our own rule, the glass's valence edge passes over one filled level for every 20 anions, which in oxides usually puts it 0.2 to 0.7 eV under the highest, and with nitrogen can put it further. Its conduction edge passes over up to as many empty levels that are spread over fewer than ten atoms.", "run_times": ["r²SCAN and HSE06 on the channel's crystal in our DFT code (8 atoms): 322 s on 16 vCPUs (Intel Xeon).", "melt and quench of the insulator on the channel with PET-MAD, 10 runs (289 atoms): 1,170 to 1,772 s each on 16 vCPUs (AMD EPYC, Intel Xeon).", "r²SCAN relaxation of the stack in our DFT code, 10 runs (289 atoms): 226 to 484 s each on 16 vCPUs (Intel Xeon).", "melt, quench and vibrations of the glass with PET-MAD, on its energy's gradient, 6 runs (132 atoms): 6,051 to 6,151 s each on 4 vCPUs (AMD EPYC).", "r²SCAN relaxation of the glass in our DFT code, 6 runs (132 atoms): 72 to 266 s each on 16 vCPUs (AMD EPYC, Intel Xeon).", "levels of the glass in our DFT code, once with HSE06 and twice with dielectric-dependent PBE0, 6 runs (132 atoms): 98 to 280 s each on 16 vCPUs (AMD EPYC, Intel Xeon)."]}